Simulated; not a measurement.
{"series": "As on the In site of InAs in a stack of HfO₂ on In-terminated InAs(001), by its depth at interface 2, the lower cation-terminated (001) face of InAs under HfO₂", "what_changes": "its depth, and with it the local bonds and strain, and the potential of any built-in field, which in a glass is an accident of this small cell", "about": "These values are gathered from the members' own records, and the series may have further members that aren't given here. A pair of members is compared in the methods that have both. The methods disagree on it if two put it in opposite orders, each by more than any stated margin, and it's otherwise too close to tell if one is within that margin. Signs are counted likewise. A percentage is null where the mean size is within the margin. Agreement between methods doesn't show that they're right.", "quantities": [{"quantity": "the formation energy of charge 0, in eV, with atoms exchanged with their elements"}, {"quantity": "the level +2/+1, in eV over the valence edge of InAs", "methods_and_checks": ["Plane-wave PAW DFT, with waves that fade out about a cutoff of 510 eV and end at 561, the one k-point (¼, ¼, ¼) and 0.01 eV of Gaussian smearing. The meta-GGA r²SCAN and the screened hybrid HSE06 each relaxed all the atoms, at a fixed lattice. Each cell is a periodic stack of 200 to 350 atoms or so, and a charge's images are corrected for in a model of layered dielectrics. Each charge has the lowest form that a search found near that site with the charge kept at the defect. Where a level lies outside the stack's gap, one of its charges is only metastable, and may lie several eV over a form that gives its carrier to the bands. A layer's band edges are calculated apart, in the same functional on a k-mesh, and lined up by the potential at its inner atoms. They are the bulk material's, and lack a thin layer's confinement, though a monolayer's are those of the lone sheet. A crystal's have r²SCAN's shift from spin–orbit coupling, which nothing else has, and a glass's lie in the tails of its bands. Against 10 measured levels of dangling bonds at Si and SiC under SiO₂, HSE06 was 0.58 eV off on average (28% of the gap). That failed our check, as it did no better between like cases than predicting no change. On Si its +1/0 levels were on average 0.31 eV too low (28%), and its 0/−1 levels 0.13 eV too high (12%). On SiC those of a C adatom over a second-layer C, which may not be the measured centre, were 2.01 eV too high (62%). Against 46 measured levels of main-group defects in bulk crystals, placed in the middle of such stacks' channels, HSE06 gave a value for 43, and was 0.13 eV off on average (7% of the gap). That missed our marks, but beat predicting no change between like cases. Against 24 measured levels of transition metals placed likewise, HSE06 was 0.18 eV off on average (13% of the gap). That passed our check. Against 9 measured levels in insulators, which are less surely assigned, HSE06 gave a value for 7, and was 0.54 eV off on average (8% of the insulator's calculated gap), mostly too low. That missed our marks, but beat predicting no change between like cases. Against 36 measured valence offsets at insulators, HSE06 was 0.73 eV off on average (36% of their size), mostly too low. That missed our marks, but beat predicting no change between like cases. HSE06's isotropic hyperfine couplings were a median of 22% from 9 measured ones. That missed our marks, but beat predicting no change between like cases."], "members": [{"member": "0.9 Å into the InAs from interface 2, the lower cation-terminated (001) face of InAs under HfO₂ (at In2, which was bonded to two As and two O)", "note": "In HSE06 these two charges are never the lowest together."}, {"member": "3.5 Å into the InAs from interface 2, the lower cation-terminated (001) face of InAs under HfO₂ (at In19, which was bonded to four As)", "note": "In HSE06 these two charges are never the lowest together. In charge 0 the atoms ended in different forms in HSE06 and r²SCAN, so part of their difference is one of structure.", "HSE06": 0.59, "HISS": 0.7, "TASK": 0.23, "r²SCAN": 0.3}, {"member": "6.7 Å into the InAs from interface 2, the lower cation-terminated (001) face of InAs under HfO₂ (at In36, which was bonded to four As)", "HSE06": 0.31, "HISS": 0.45, "TASK": 0.29, "r²SCAN": 0.06}]}, {"quantity": "the level +2/0, in eV over the valence edge of InAs", "methods_and_checks": ["Plane-wave PAW DFT, with waves that fade out about a cutoff of 510 eV and end at 561, the one k-point (¼, ¼, ¼) and 0.01 eV of Gaussian smearing. The meta-GGA r²SCAN and the screened hybrid HSE06 each relaxed all the atoms, at a fixed lattice. Each cell is a periodic stack of 200 to 350 atoms or so, and a charge's images are corrected for in a model of layered dielectrics. Each charge has the lowest form that a search found near that site with the charge kept at the defect. Where a level lies outside the stack's gap, one of its charges is only metastable, and may lie several eV over a form that gives its carrier to the bands. A layer's band edges are calculated apart, in the same functional on a k-mesh, and lined up by the potential at its inner atoms. They are the bulk material's, and lack a thin layer's confinement, though a monolayer's are those of the lone sheet. A crystal's have r²SCAN's shift from spin–orbit coupling, which nothing else has, and a glass's lie in the tails of its bands. Against 10 measured levels of dangling bonds at Si and SiC under SiO₂, HSE06 was 0.58 eV off on average (28% of the gap). That failed our check, as it did no better between like cases than predicting no change. On Si its +1/0 levels were on average 0.31 eV too low (28%), and its 0/−1 levels 0.13 eV too high (12%). On SiC those of a C adatom over a second-layer C, which may not be the measured centre, were 2.01 eV too high (62%). Against 46 measured levels of main-group defects in bulk crystals, placed in the middle of such stacks' channels, HSE06 gave a value for 43, and was 0.13 eV off on average (7% of the gap). That missed our marks, but beat predicting no change between like cases. Against 24 measured levels of transition metals placed likewise, HSE06 was 0.18 eV off on average (13% of the gap). That passed our check. Against 9 measured levels in insulators, which are less surely assigned, HSE06 gave a value for 7, and was 0.54 eV off on average (8% of the insulator's calculated gap), mostly too low. That missed our marks, but beat predicting no change between like cases. Against 36 measured valence offsets at insulators, HSE06 was 0.73 eV off on average (36% of their size), mostly too low. That missed our marks, but beat predicting no change between like cases. HSE06's isotropic hyperfine couplings were a median of 22% from 9 measured ones. That missed our marks, but beat predicting no change between like cases."], "members": [{"member": "0.9 Å into the InAs from interface 2, the lower cation-terminated (001) face of InAs under HfO₂ (at In2, which was bonded to two As and two O)", "HSE06": 0.68, "HISS": 0.84, "TASK": 0.5, "r²SCAN": 0.37}, {"member": "3.5 Å into the InAs from interface 2, the lower cation-terminated (001) face of InAs under HfO₂ (at In19, which was bonded to four As)", "note": "In charge 0 the atoms ended in different forms in HSE06 and r²SCAN, so part of their difference is one of structure.", "HSE06": 0.52, "TASK": 0.35, "r²SCAN": 0.29}]}, {"quantity": "the level +1/0, in eV over the valence edge of InAs", "methods_and_checks": ["Plane-wave PAW DFT, with waves that fade out about a cutoff of 510 eV and end at 561, the one k-point (¼, ¼, ¼) and 0.01 eV of Gaussian smearing. The meta-GGA r²SCAN and the screened hybrid HSE06 each relaxed all the atoms, at a fixed lattice. Each cell is a periodic stack of 200 to 350 atoms or so, and a charge's images are corrected for in a model of layered dielectrics. Each charge has the lowest form that a search found near that site with the charge kept at the defect. Where a level lies outside the stack's gap, one of its charges is only metastable, and may lie several eV over a form that gives its carrier to the bands. A layer's band edges are calculated apart, in the same functional on a k-mesh, and lined up by the potential at its inner atoms. They are the bulk material's, and lack a thin layer's confinement, though a monolayer's are those of the lone sheet. A crystal's have r²SCAN's shift from spin–orbit coupling, which nothing else has, and a glass's lie in the tails of its bands. Against 10 measured levels of dangling bonds at Si and SiC under SiO₂, HSE06 was 0.58 eV off on average (28% of the gap). That failed our check, as it did no better between like cases than predicting no change. On Si its +1/0 levels were on average 0.31 eV too low (28%), and its 0/−1 levels 0.13 eV too high (12%). On SiC those of a C adatom over a second-layer C, which may not be the measured centre, were 2.01 eV too high (62%). Against 46 measured levels of main-group defects in bulk crystals, placed in the middle of such stacks' channels, HSE06 gave a value for 43, and was 0.13 eV off on average (7% of the gap). That missed our marks, but beat predicting no change between like cases. Against 24 measured levels of transition metals placed likewise, HSE06 was 0.18 eV off on average (13% of the gap). That passed our check. Against 9 measured levels in insulators, which are less surely assigned, HSE06 gave a value for 7, and was 0.54 eV off on average (8% of the insulator's calculated gap), mostly too low. That missed our marks, but beat predicting no change between like cases. Against 36 measured valence offsets at insulators, HSE06 was 0.73 eV off on average (36% of their size), mostly too low. That missed our marks, but beat predicting no change between like cases. HSE06's isotropic hyperfine couplings were a median of 22% from 9 measured ones. That missed our marks, but beat predicting no change between like cases."], "members": [{"member": "0.9 Å into the InAs from interface 2, the lower cation-terminated (001) face of InAs under HfO₂ (at In2, which was bonded to two As and two O)", "note": "In HSE06 these two charges are never the lowest together.", "r²SCAN": 0.2}, {"member": "3.5 Å into the InAs from interface 2, the lower cation-terminated (001) face of InAs under HfO₂ (at In19, which was bonded to four As)", "note": "In HSE06 these two charges are never the lowest together. In charge 0 the atoms ended in different forms in HSE06 and r²SCAN, so part of their difference is one of structure.", "HSE06": 0.46, "HISS": 0.59, "TASK": 0.48, "r²SCAN": 0.27}, {"member": "6.7 Å into the InAs from interface 2, the lower cation-terminated (001) face of InAs under HfO₂ (at In36, which was bonded to four As)", "HSE06": 0.57, "TASK": 0.57, "r²SCAN": 0.36}]}, {"quantity": "the formation energy of charge +2, in eV, with atoms exchanged with their elements and the Fermi level at the valence edge of InAs"}, {"quantity": "the formation energy of charge +1, in eV, with atoms exchanged with their elements and the Fermi level at the valence edge of InAs"}]}